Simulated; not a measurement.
{"formula": "MgMn4Si8O22", "space_group": "P1", "property": "refractive index and optical absorption", "method": {"name": "r²SCAN+U by independent particles, moved to HSE06's gap, without excitons, local fields, phonons or spin–orbit coupling", "program": "dft", "known_error": "We have no test on magnets, and in our tests on 54 other crystals with direct gaps over 1.2 eV, it missed the refractive index measured below the gap by 3% on average."}, "notes": ["The onsets share the error of HSE06's gap. In our tests on 44 magnetic insulators of 3d metals, HSE06 missed the measured gap, mostly an edge of absorption, by 0.7 eV on average, and was usually too wide.", "The remaining notes are on the crystal's structure and ground state.", "In our tests on oxides, the gap in r²SCAN with a U missed measured ones by 0.5 eV on average, and was about as often too wide as too narrow.", "r²SCAN+U can choose the wrong magnetic order, or give one to a crystal that really has none."], "caution": "Some of these results are doubtful; see the notes after them.", "structure": {"cell": {"a": 7.047, "b": 7.551, "c": 8.58, "alpha": 98.99, "beta": 103.59, "gamma": 107.59}, "sites": [["Mg", "1a", -0.0048, -0.0007, -0.0007], ["Mn", "1a", 0.2573, 0.167, 0.793], ["Mn", "1a", 0.4735, 0.4316, 0.5692], ["Mn", "1a", 0.7245, 0.1813, 0.7913], ["Mn", "1a", 0.9618, 0.4318, 0.5768], ["Si", "1a", 0.0876, 0.6024, 0.9682], ["Si", "1a", 0.1288, 0.0165, 0.4101], ["Si", "1a", 0.366, 0.4231, 0.161], ["Si", "1a", 0.3732, 0.787, 0.7969], ["Si", "1a", 0.556, 0.0219, 0.3974], ["Si", "1a", 0.6512, 0.591, 0.9632], ["Si", "1a", 0.8205, 0.8229, 0.5787], ["Si", "1a", 0.835, 0.1827, 0.2156], ["O", "1a", 0.2233, 0.5576, 0.124], ["O", "1a", 0.2212, 0.7894, 0.9165], ["O", "1a", 0.2212, 0.2148, 0.554], ["O", "1a", 0.257, 0.2157, 0.0308], ["O", "1a", 0.2597, 0.5967, 0.6449], ["O", "1a", 0.3069, 0.958, 0.3544], ["O", "1a", 0.4038, 0.3995, 0.3452], ["O", "1a", 0.4273, 0.9888, 0.7493], ["O", "1a", 0.5505, 0.4069, 0.8042], ["O", "1a", 0.5827, 0.5351, 0.1197], ["O", "1a", 0.589, 0.7679, 0.9081], ["O", "1a", 0.6127, 0.0499, 0.2297], ["O", "1a", 0.6189, 0.8522, 0.4647], ["O", "1a", 0.6853, 0.2201, 0.5437], ["O", "1a", 0.754, 0.6084, 0.6066], ["O", "1a", 0.8321, 0.1887, 0.0309], ["O", "1a", 0.9074, 0.6808, 0.0131], ["O", "1a", 0.9218, 0.9859, 0.7533], ["O", "1a", 0.9323, 0.3803, 0.3535], ["O", "1a", 0.9821, 0.0429, 0.2439], ["O", "1a", 0.9929, 0.422, 0.8078], ["O", "1a", 0.9953, 0.8504, 0.4804]], "relaxed_in": "r²SCAN+U (U = 1.7 eV on Mn)", "starting_structure": "a calculated one from the Materials Project"}, "values": {"refractive_index_at_long_wavelengths": 1.76, "electronic_permittivity": 3.09, "refractive_index_at_589_nm": 1.54, "refractive_index_at_589_nm_by_polarisation": {"at 12° from c": 1.21, "at 36° from b": 1.66, "at 59° from b": 2.06}, "birefringence_at_long_wavelengths": 0.226, "birefringence_at_589_nm": 0.845, "abbe_number": null, "onset_of_direct_absorption_at_1_per_μm_eV": 1.96, "onset_above_band_gap_eV": 0.0, "onset_of_direct_absorption_at_10_per_μm_eV": 1.99, "direct_absorption_at_589_nm_per_μm": 12, "efficiency_of_an_ideal_solar_cell_0.5_μm_thick_by_direct_absorption_percent": 15.9}, "ground_state": {"method": "r²SCAN+U", "program": "dft", "energy_above_hull_meV_per_atom": 56, "magnetic_order": "antiferromagnetic"}, "notes_on_the_results": {"notes": ["Every transition is moved up by 1.16 eV, which makes the least direct gap 1.96 eV, as in HSE06. That is also its band gap.", "The transition across r²SCAN+U's least direct gap is forbidden or nearly so: its Kane energy 2|p|²/m is under 0.01 eV. No transition at that point up to 3.0 eV higher has a mean Kane energy of 1 eV. But absorption is strong just above that gap, so the transition across the least direct gap doesn't describe the edge.", "Some polarisation reaches 1 per μm at 1.96 eV, and each has done so by 3.75 eV. But they don't all reach it at once until 4.53 eV.", "Up to 9 eV, the mean ε₂, smoothed by 0.1 eV, has peaks of 1.7 at 2.1 eV, 0.88 at 2.4 eV, 0.31 at 3.9 eV and 0.81 at 5.2 eV.", "Light of 589 nm lies above the direct gap, so the index there is the real part of a complex one, which we haven't tested and which can change fast with the wavelength. The mean index doesn't rise from 656 nm to 486, where it is 2.05 and 1.50, so it has no Abbe number.", "Sunlight (AM1.5G) offers 15.6 mA/cm² above the band gap of 1.96 eV, of which a film 500 nm thick on a mirror, with no reflection at its front, absorbs 10.5. With only the radiative loss of a perfect absorber with that gap, a film's efficiency would be 15.9%. That is as uncertain as the absorption near the edge.", "The shift exceeds the gap that it corrects, so the strength of the absorption near the edge is uncertain. Where that absorption is strong, the index is uncertain too, even at long wavelengths. In a magnet one shift for all transitions is crude, and those within an ion's own shell, which colour many such crystals, are missing."]}, "run_times": {"this_property": ["HSE06 single point with band energies (70 atoms, 8 k-points, bands at 4 k-points, spin-polarised): 2.3 min on 32 vCPUs (AMD EPYC).", "r²SCAN+U single point with independent-particle optics (70 atoms, 48 k-points, 460 bands, k·p interpolation between the k-points, spin-polarised): 9.6 min on 16 vCPUs (AMD EPYC).", "r²SCAN+U single point with independent-particle optics (70 atoms, 48 k-points, 1 k-point for the optics, 126 empty bands, spin-polarised): 11 min on 16 vCPUs (AMD EPYC).", "Together these used 6.8 vCPU-hours."]}}